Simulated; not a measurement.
{"property": "energy of a planar fault", "host": "Pt3Ti", "host_structure": "L1₂", "fault": "antiphase boundary on (0 0 1), with a shift of 1/2[1 1 0]", "series": ["The antiphase boundary on (0 0 1), with a shift of 1/2[1 1 0] in L1₂ crystals", "Planar faults in L1₂ Pt3Ti"], "definition": "The energy is the excess over the perfect crystal, for each unit of the fault's area. A negative energy means that the faulted crystal lies below the perfect one.", "method": "r²SCAN, with plane waves and PAW, in a periodic cell of 24 atoms with no vacuum, and one fault in its 24 Å. The learned potential PET-MAD relaxed 4 shaken starts, and 4 in cells doubled in the plane. r²SCAN relaxed the ideal structure, the potential's lowest and a shake of the best, with the atoms and the cell's third vector free. No atom was added or removed. The plane waves faded out smoothly about a cutoff of 570 eV, with Gaussian smearing of 0.2 eV, and energies are taken to zero width. It was relaxed on 11×11×2 (generalised) k-points, and its energy is on 21×21×4 (generalised). The DFT code's search for lower electronic states ran on each final structure, and included magnetic ones. PBEsol, RPBE and LDA repeated it as single points on r²SCAN's structures, at 330, 330 and 330 eV. The structures were scaled by 0.995 for PBEsol, 1.013 for RPBE and 0.988 for LDA, which brings the pure host to that functional's own volume. There is no spin–orbit coupling, and no vibration or temperature. Neighbours are listed out to 3.38 Å, or to 1.22 times the nearest one's distance if that is more.", "known_errors": "This method missed its check against measurements. On 15 faults in eight ordered metals the median error was 41% (57 mJ/m²), 13 were too high, seven of them twofold or more, and only 52 of 75 pairs were in the right order. Cells half as long again moved 14 faults' energies by 1.2 mJ/m² (0.5%) on average, and at most by 9 (2.5%). A search with about three times the starts changed none of 19 boundaries drawn at random. A metal's expansion is an estimate, corrected by the finer mesh's stress and a guessed stiffness, and can differ by 0.05 Å from its relaxed structure's.", "fault_energy_mJ_per_m2": {"r2SCAN": -24.1, "PBEsol": -8.5, "RPBE": -17.9, "LDA": -14.7}, "agreement": "The methods agree on the sign. They span 15.6, or 96% of their mean size.", "at_the_fault_r2SCAN": {"energy_for_each_cell_of_the_plane_meV": -23.1, "area_of_that_cell_ang2": 15.38, "on_the_coarser_mesh_mJ_per_m2": -17.8, "expansion_along_the_normal_ang": 0.05, "nearest_inequivalent_atoms": [{"element": "Pt", "height_ang": -4.98, "neighbours_ang": "4 Pt at 2.763, 4 Pt at 2.770, 4 Ti at 2.773", "bader_charge_e": -0.56}, {"element": "Ti", "height_ang": -4.94, "neighbours_ang": "4 Pt at 2.737, 4 Pt at 2.773, 4 Pt at 2.797", "bader_charge_e": 1.7}, {"element": "Pt", "height_ang": -3.03, "neighbours_ang": "2 Ti at 2.737, 2 Pt at 2.758, 2 Pt at 2.763, 4 Pt at 2.773, 2 Ti at 2.862", "bader_charge_e": -0.54}, {"element": "Pt", "height_ang": -1.09, "neighbours_ang": "4 Pt at 2.758, 4 Ti at 2.776, 4 Pt at 2.823", "bader_charge_e": -0.57}, {"element": "Ti", "height_ang": -0.94, "neighbours_ang": "4 Pt at 2.721, 4 Pt at 2.776, 4 Pt at 2.862", "bader_charge_e": 1.68}, {"element": "Pt", "height_ang": 0.94, "neighbours_ang": "4 Ti at 2.721, 4 Pt at 2.773, 4 Pt at 2.823", "bader_charge_e": -0.63}, {"element": "Ti", "height_ang": 2.83, "neighbours_ang": "4 Pt at 2.721, 4 Pt at 2.776, 4 Pt at 2.862", "bader_charge_e": 1.68}, {"element": "Pt", "height_ang": 2.97, "neighbours_ang": "4 Pt at 2.758, 4 Ti at 2.776, 4 Pt at 2.823", "bader_charge_e": -0.57}, {"element": "Pt", "height_ang": 4.91, "neighbours_ang": "2 Ti at 2.737, 2 Pt at 2.758, 2 Pt at 2.763, 4 Pt at 2.773, 2 Ti at 2.862", "bader_charge_e": -0.54}]}, "starts_on_the_coarser_mesh_r2SCAN": [{"start": "the ideal structure", "atoms": 24, "energy_mJ_per_m2": -17.8, "sideways_move_from_the_ideal_ang": 0.0, "ended": "as the one given"}, {"start": "the potential's lowest", "atoms": 24, "energy_mJ_per_m2": -17.9, "sideways_move_from_the_ideal_ang": 0.0}, {"start": "a shake of the best", "atoms": 24, "energy_mJ_per_m2": -17.9, "sideways_move_from_the_ideal_ang": 0.0}], "perfect_crystal_r2SCAN": {"space_group": "Pm-3m (221)", "unstrained_cell_to_which_the_indices_refer": {"a_ang": 3.921, "b_ang": 3.921, "c_ang": 3.921, "alpha": 90.0, "beta": 90.0, "gamma": 90.0}, "bulk_modulus_at_fixed_shape_and_sites_GPa": 258, "atoms": [{"element": "Pt", "neighbours_ang": "8 Pt at 2.773, 4 Ti at 2.773", "bader_charge_e": -0.57}, {"element": "Ti", "neighbours_ang": "12 Pt at 2.773", "bader_charge_e": 1.7}]}, "structure_r2SCAN": {"space_group": "I4/mmm (139)", "cell_ang": [[3.921, 0.0, 0.0], [0.0, 3.921, 0.0], [-1.961, -1.961, 23.577]], "atoms_ang": ["Pt 0.000 1.961 0.957", "Pt 1.961 0.000 0.957", "Pt 1.961 1.961 2.915", "Ti 0.000 0.000 2.926", "Pt 0.000 1.961 4.870", "Pt 1.961 0.000 4.870", "Pt 1.961 1.961 6.827", "Ti 0.000 0.000 6.865", "Pt 0.000 1.961 8.775", "Pt 1.961 0.000 8.775", "Pt 1.961 1.961 10.715", "Ti 0.000 0.000 10.859", "Pt 1.961 0.000 12.746", "Pt 0.000 1.961 12.746", "Pt 0.000 0.000 14.777", "Ti 1.961 1.961 14.632", "Pt 1.961 0.000 16.717", "Pt 0.000 1.961 16.717", "Pt 0.000 0.000 18.664", "Ti 1.961 1.961 18.627", "Pt 1.961 0.000 20.621", "Pt 0.000 1.961 20.621", "Pt 0.000 0.000 22.576", "Ti 1.961 1.961 22.566"]}, "run_times": ["r²SCAN relaxation of the perfect crystal, in the DFT code (4 atoms): 29 s on 8 vCPUs (AMD EPYC).", "a search of a boundary's structures on the learned potential PET-MAD (24 atoms): 56 s on 16 vCPUs (Intel Xeon).", "r²SCAN relaxation of a fault, with single points of it and of the perfect crystal, in the DFT code, in which at least one calculation stopped for want of memory (24 atoms): 1,443 s on 16 vCPUs (AMD EPYC).", "PBEsol search for the perfect crystal's volume, in the DFT code (4 atoms): 9 s on 8 vCPUs (Intel Xeon).", "PBEsol single points on r²SCAN's structures, in the DFT code (24 atoms): 703 s on 16 vCPUs (Intel Xeon 6975P-C).", "RPBE search for the perfect crystal's volume, in the DFT code (4 atoms): 10 s on 8 vCPUs (Intel Xeon).", "RPBE single points on r²SCAN's structures, in the DFT code (24 atoms): 806 s on 16 vCPUs (Intel Xeon 6975P-C).", "LDA search for the perfect crystal's volume, in the DFT code (4 atoms): 8 s on 8 vCPUs (Intel Xeon).", "LDA single points on r²SCAN's structures, in the DFT code (24 atoms): 556 s on 16 vCPUs (AMD EPYC 9755)."]}